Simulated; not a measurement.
{"formula": "Sr2BiScO6", "space_group": "P2_1/c", "property": "point defect", "of": {"defect": "O vacancy", "site": ["O", "4e", 0.2512, 0.7135, 0.0391]}, "method": {"name": "HSE06 supercell at one k-point, with the atoms held where r²SCAN left them after a search in PBEsol, and corrected for its size", "program": "VASP 6.6.1, with our DFT code for the band gap and the permittivities, and pydefect 0.10.1 for the correction", "known_error": "Seven anion vacancies' levels were 0.5 eV from measured ones on average."}, "notes": ["In such a compound of Bi, HSE06's gap may be too wide as well as too narrow, and the levels' depths err with it.", "The remaining notes are on the crystal's structure and ground state.", "The gap in r²SCAN is typically 20 to 30% too narrow, by our tests."], "caution": "Some of these results are doubtful; see the notes after them.", "structure": {"cell": {"a": 5.784, "b": 5.827, "c": 10.031, "beta": 125.2}, "sites": [["Sr", "4e", 0.2572, 0.0334, 0.7501], ["Bi", "2a", 0, 0, 0], ["Sc", "2d", 0.5, 0, 0.5], ["O", "4e", 0.1758, 0.0187, 0.2499], ["O", "4e", 0.2512, 0.7135, 0.0391], ["O", "4e", 0.3257, 0.2134, 0.0391]], "relaxed_in": "r²SCAN", "starting_structure": "a calculated one from the Alexandria database"}, "values": {"host_band_gap_eV": 3.71, "stable_charges": [2, 0], "further_charges_may_be_stable": true, "transition_levels": [{"charges": "+2/0", "above_valence_band_eV": 1.96, "below_conduction_band_eV": 1.75}]}, "ground_state": {"method": "r²SCAN", "program": "our DFT code", "energy_above_hull_meV_per_atom": 0, "magnetic_order": "none"}, "notes_on_the_results": {"notes": ["Charges from +2 to 0 were calculated, in a supercell of 80 atoms whose images lie 11.6 Å apart. There, at one mean-value k-point, away from Γ, VASP relaxed eight defect structures with PBEsol, and then, with r²SCAN, the best at each charge that the defect held. A relaxation stops, often at its first step in the second functional, once it is predicted to gain under 4 meV more in the first or 8 meV in the second, and that gain is counted. One that runs out of steps may have up to 50 meV left. The size correction (after Kumagai and Oba) uses a static permittivity of 19 to 22 by axis. Of three sites it is on the one that is lowest at a charge of +2, by 0.02 and 0.05 eV in PBEsol. Its other charges were started only there, and on another site its levels may differ.", "VASP then ran HSE06 on three of the defect's structures and on the perfect cell, with the atoms held. Those are the states that were stable in r²SCAN or might become so, and the hybrid hasn't tested any other charge. The valence-band top is the perfect cell's highest level, moved by r²SCAN's step from its k-point to the true top, and the gap of 3.7 eV is HSE06's by our DFT code. These values leave out spin–orbit coupling, which widens the ground state's gap by 0.04 eV.", "As the Fermi level rises through the gap, the defect's charge goes from +2 to 0. (+2/0) lies 1.96 eV above the valence-band top and 1.75 eV below the conduction-band bottom. It takes more than one electron at once, but there the charge +1 lies 0.01 eV higher, so near that a negative U isn't shown. No negative state was found to be stable in the gap.", "Counting from the valence-band top, the study from r²SCAN's energies, in the same gap, has (+2/+1) at 1.92 eV; (+1/0) at 1.97 eV.", "At a charge of +2, its nearest Bi (at first 2.10 Å away) moves about 0.2 Å outwards, its nearest Sc (at first 2.10 Å away) moves about 0.2 Å outwards, and its nearest Sr (at first 2.54 Å away) moves about 0.15 Å outwards. At a charge of 0, its nearest Bi (at first 2.10 Å away) moves about 0.2 Å inwards, its nearest Sc (at first 2.10 Å away) moves about 0.15 Å outwards, and its nearest Sr (at first 2.54 Å away) moves about 0.15 Å outwards.", "At a charge of 0, HSE06 leaves a force of 0.7 eV/Å, net of any in the perfect cell, on an atom, so that state might gain up to some tenths of an eV by relaxing.", "No run was made at a negative charge, since the search stops where PBEsol shows no level of the defect's own for more electrons, so such a state isn't ruled out."]}, "run_times": {"this_property": ["Our DFT code, r²SCAN single point (20 atoms, 36 k-points): 10 s on 4 vCPUs (Intel Xeon).", "Our DFT code, HSE06 single point with band energies (20 atoms, 36 k-points, bands at 5 k-points): 91 s on 16 vCPUs (Intel Xeon).", "Our DFT code, r²SCAN single point with band energies (20 atoms, 64 k-points, bands at 4 k-points): 52 s on 4 vCPUs (Intel Xeon).", "Our DFT code, r²SCAN DFPT Γ-point phonons, permittivity and Born charges with their ground state (20 atoms, 60 k-points, 144-point k-mesh for the field's response in a reduced basis): 12 min on 16 vCPUs (Intel Xeon).", "pydefect, finite-size charge corrections, 10 runs: 2 to 3 s each on 4 vCPUs (AMD EPYC), summing to 25 s.", "Its runs, timed or not, include those on the perfect crystal, and the semilocal search for the defect's structures."]}}